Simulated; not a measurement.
{"material": "amorphous Si₀.₆Ho₀.₄O₁.₈ on monolayer MoTe₂", "family": "amorphous insulators on monolayer channels", "design": {"channel": "MoTe2", "host": "Si", "guest": "Ho", "share": 0.4, "nitrogen": 0}, "what": "one periodic stack of amorphous Si₀.₆Ho₀.₄O₁.₈ and monolayer MoTe₂, with two interfaces", "formula": "Ho22Mo12H8O103Si33Te24", "method": "A stack is periodic, with one perfect trigonal prismatic sheet of 12 formula units between the two faces of a film of the insulator. The film was melted and quenched alone by the learned potential PET-MAD, with every mass set to 25 u, and four hydrogens on each face, which extra anions balance (two H₂O in an oxide). Restraints kept it within 21 Å, the anions apart, and each hydrogen on an anion near its face. That potential, with D3's dispersion, laid the sheet on the film and set the stack's height. Then r²SCAN+rVV10 relaxed its atoms for up to about eight steps at Γ, and r²SCAN at one other k-point lined up the sheet and the film's middle by the potentials at their atoms. The insulator's edges are medians over 6 cells of the glass alone, which PET-MAD quenched and r²SCAN relaxed. They are from PBE0 with 1/ε∞ of exact exchange, in one snapshot of PET-MAD's zero-point and 300 K vibrations. The sheet is cut from the 2H crystal, as r²SCAN+rVV10 relaxes that. Its edges are the free sheet's in HSE06, each moved as spin–orbit coupling moves r²SCAN's. The code is our DFT code, but for the crystal, the spin–orbit shifts and the glass's ε∞, which are VASP's.", "check_against_measurements": {"summary": "This method failed its check, against 20 barriers for holes by photoemission on MoS₂ and WS₂ of one or more layers. A change of insulator was 1.31 eV off (root mean square), where 0.5 was allowed and predicting no change gives 1.28. The values were 1.0 eV off, and the worst, one each of TiO₂ and ZnO, 2.5 eV. Three changes of channel on silica were 0.95 eV off, against 0.57. Six conduction edges by internal photoemission were from 0.4 eV too low to 1.4 eV too high. These figures are from before hydrogen was tethered to the anions in the melt. The channel's gap, which the barrier for electrons subtracts, is unchecked, as are the density, the permittivity and the bonds.", "properties": {}}, "known_limit": "Where our DFT code holds a lanthanide's 4f shell in the core, it uses pslibrary's PAW files with an added f projector. That projector was set by agreement with VASP, so a repeat in VASP isn't wholly independent.", "caveats": ["The barriers rest on the dipoles of the film's faces, which the potential and the assumed amount of hydrogen set, and the standard errors leave that out. The potential feels no long-range field, and nothing keeps a film unpolarised. So a stack's barriers are for the film's middle, between faces whose own can differ by 2 eV. An insulator that is grown on a sheet may meet it quite differently, and its screening of the sheet's gap isn't included.", "A stack has a gap if r²SCAN gives it over 0.3 eV at its one k-point. The others are averaged in, and the mean is unsound if they are the majority.", "The learned potential treated Ho as Y. DFT has Ho with its 4f shell in the core, so the edges leave out any 4f levels.", "By our own rule, a cell is partly crystallised if its cations' strongest Bragg peak is over half a perfect crystal's. Glassy ones have 0.15 to 0.4 of it, and some lie between.", "The hybrid's gaps of these glasses can miss those of real films by about 2 eV either way. Silica's is 9.9 eV against a measured 8.9 (Afanas'ev and Stesmans, 2000).", "The quick quench leaves defects in some films, such as molecules of water, or silicon with under four anions."], "against_photoemission": "This very pair wasn't compared. In the check's SiO₂ on multilayer MoTe₂, the insulator's conduction edge over the channel's valence edge is 0.28 eV below one group's measured value. This design may miss by another amount.", "this_stack": {"electron_barrier_ev": 2.519, "hole_barrier_ev": 3.821, "r2scan_gap_at_one_k_point_ev": 1.527}, "mean_of_all_stacks": {"electron_barrier_ev": 2.459, "hole_barrier_ev": 3.882, "percent_with_a_gap": 93.75}, "partly_crystallised": false, "strongest_bragg_peak_of_the_cations": 0.148, "closest_pair_across_without_hydrogen": {"atoms": "Te–O", "angstrom": 2.96}, "hydrogens_on_no_anion": 0, "oxygens_with_two_or_more_hydrogens": 0, "silicons_with_under_four_anions": 0, "quench_ps": 14.4, "structure_from_learned_potential": {"lattice_angstrom": [[12.271, 0.0, 0.0], [-6.135, 10.627, 0.0], [0.0, 0.0, 25.629]], "sites_fractional": [["Mo", 0.192, 0.6784, 0.0709], ["Te", 0.8574, 0.344, 0.0021], ["Te", 0.862, 0.3483, 0.1429], ["Mo", 0.3585, 0.011, 0.0731], ["Te", 0.0251, 0.6774, 0.0005], ["Te", 0.0261, 0.6794, 0.1409], ["Mo", 0.1919, 0.1776, 0.0708], ["Te", 0.86, 0.846, 0.0001], ["Te", 0.8604, 0.8456, 0.1396], ["Mo", 0.3591, 0.5113, 0.0706], ["Te", 0.0258, 0.1788, 0.0005], ["Te", 0.0254, 0.178, 0.141], ["Mo", 0.5246, 0.8452, 0.0712], ["Te", 0.1919, 0.5112, 0.001], ["Te", 0.1928, 0.512, 0.1408], ["Mo", 0.5269, 0.3471, 0.0729], ["Te", 0.1952, 0.0123, 0.0007], ["Te", 0.1906, 0.0114, 0.1416], ["Mo", 0.6933, 0.6789, 0.0699], ["Te", 0.3603, 0.3439, 0.0015], ["Te", 0.3571, 0.3436, 0.1408], ["Mo", 0.8595, 0.0121, 0.071], ["Te", 0.5252, 0.6785, 0.9999], ["Te", 0.5275, 0.6792, 0.1398], ["Mo", 0.6947, 0.1795, 0.0748], ["Te", 0.3584, 0.8463, 0.0011], ["Te", 0.3581, 0.8433, 0.1418], ["Mo", 0.8587, 0.5124, 0.0716], ["Te", 0.5286, 0.1791, 0.0063], ["Te", 0.5251, 0.179, 0.1437], ["Mo", 0.0266, 0.8453, 0.0702], ["Te", 0.6919, 0.5103, 0.0006], ["Te", 0.6936, 0.515, 0.1419], ["Mo", 0.0258, 0.3453, 0.0714], ["Te", 0.6917, 0.0132, 0.0029], ["Te", 0.6923, 0.0091, 0.1425], ["O", 0.857, 0.4383, 0.7702], ["Si", 0.1495, 0.3564, 0.4483], ["O", 0.0926, 0.6737, 0.736], ["O", 0.4447, 0.2232, 0.5323], ["O", 0.9606, 0.7436, 0.6798], ["O", 0.7006, 0.0303, 0.7834], ["O", 0.8164, 0.5949, 0.4187], ["O", 0.0271, 0.2792, 0.636], ["O", 0.1403, 0.0245, 0.6678], ["Si", 0.8146, 0.4071, 0.71], ["O", 0.3607, 0.0563, 0.7141], ["O", 0.2839, 0.7393, 0.5787], ["O", 0.994, 0.88, 0.5863], ["Si", 0.2241, 0.0344, 0.7208], ["O", 0.0288, 0.1106, 0.5715], ["Si", 0.2408, 0.8412, 0.5643], ["Si", 0.4505, 0.4665, 0.4283], ["O", 0.3649, 0.1544, 0.315], ["Ho", 0.3284, 0.3035, 0.8131], ["Si", 0.0312, 0.9336, 0.3695], ["Ho", 0.7669, 0.9247, 0.7198], ["O", 0.3656, 0.8264, 0.7704], ["O", 0.6546, 0.0015, 0.6819], ["Ho", 0.0679, 0.1742, 0.7083], ["O", 0.2229, 0.3675, 0.3199], ["Ho", 0.036, 0.3748, 0.328], ["Ho", 0.8711, 0.0841, 0.3993], ["Ho", 0.3978, 0.9959, 0.3456], ["Si", 0.7401, 0.0062, 0.8411], ["O", 0.3672, 0.9376, 0.4327], ["O", 0.6958, 0.0963, 0.8747], ["O", 0.2974, 0.4038, 0.4379], ["O", 0.6085, 0.2653, 0.4532], ["O", 0.9099, 0.5904, 0.8651], ["Si", 0.8693, 0.7668, 0.5591], ["Ho", 0.533, 0.758, 0.3844], ["O", 0.2185, 0.6649, 0.4885], ["O", 0.1343, 0.8225, 0.5242], ["O", 0.6084, 0.0999, 0.3868], ["O", 0.1896, 0.6897, 0.8456], ["Si", 0.4352, 0.9301, 0.4855], ["O", 0.0953, 0.2834, 0.5035], ["Si", 0.0264, 0.7567, 0.7362], ["O", 0.8867, 0.6966, 0.5069], ["Si", 0.6535, 0.1612, 0.4447], ["O", 0.233, 0.0726, 0.5738], ["Ho", 0.658, 0.4404, 0.3747], ["O", 0.4274, 0.7596, 0.8602], ["O", 0.9916, 0.444, 0.5808], ["O", 0.7123, 0.323, 0.3403], ["O", 0.6772, 0.8634, 0.859], ["Si", 0.9348, 0.1414, 0.6062], ["Ho", 0.5444, 0.3518, 0.6943], ["O", 0.1895, 0.7655, 0.3265], ["O", 0.5723, 0.0977, 0.2933], ["O", 0.3672, 0.1725, 0.4323], ["O", 0.0647, 0.2711, 0.4], ["O", 0.1763, 0.5167, 0.6485], ["Si", 0.1443, 0.5998, 0.433], ["Si", 0.4761, 0.2612, 0.4727], ["O", 0.9569, 0.8145, 0.3268], ["O", 0.4367, 0.2366, 0.6337], ["O", 0.4276, 0.8607, 0.6652], ["O", 0.2388, 0.5805, 0.2986], ["O", 0.8957, 0.0844, 0.8472], ["O", 0.1825, 0.9875, 0.3738], ["O", 0.7242, 0.7581, 0.3595], ["Ho", 0.262, 0.6977, 0.6956], ["O", 0.9548, 0.3313, 0.8453], ["O", 0.8949, 0.0478, 0.6553], ["O", 0.5177, 0.4102, 0.4672], ["O", 0.5215, 0.5182, 0.6708], ["O", 0.0512, 0.6707, 0.4356], ["Si", 0.0492, 0.1311, 0.5089], ["Si", 0.9919, 0.2302, 0.8221], ["O", 0.8265, 0.1895, 0.333], ["O", 0.5169, 0.1246, 0.8034], ["O", 0.3098, 0.3173, 0.5811], ["O", 0.2566, 0.3656, 0.7131], ["O", 0.7119, 0.6051, 0.8352], ["Si", 0.6081, 0.4468, 0.8358], ["Ho", 0.049, 0.5299, 0.8059], ["Ho", 0.1976, 0.9669, 0.4648], ["O", 0.4476, 0.6015, 0.3326], ["O", 0.1483, 0.1104, 0.4776], ["O", 0.5975, 0.7239, 0.7559], ["O", 0.8402, 0.152, 0.5656], ["O", 0.5893, 0.9159, 0.5819], ["O", 0.3962, 0.6105, 0.7013], ["O", 0.4498, 0.8051, 0.4946], ["O", 0.6801, 0.2755, 0.7157], ["Si", 0.8702, 0.6882, 0.8372], ["O", 0.1066, 0.4586, 0.4593], ["Si", 0.3262, 0.7998, 0.8319], ["O", 0.7816, 0.8174, 0.533], ["O", 0.5947, 0.7756, 0.6562], ["O", 0.9138, 0.0602, 0.4803], ["Ho", 0.7166, 0.9651, 0.5198], ["O", 0.1257, 0.2327, 0.8341], ["Si", 0.031, 0.4184, 0.6356], ["Si", 0.356, 0.2164, 0.5819], ["O", 0.9747, 0.2365, 0.7601], ["Si", 0.1339, 0.9599, 0.6111], ["O", 0.975, 0.8729, 0.426], ["Ho", 0.3347, 0.4766, 0.622], ["O", 0.5382, 0.3851, 0.7796], ["O", 0.9114, 0.6993, 0.7767], ["O", 0.5825, 0.0454, 0.4864], ["Si", 0.687, 0.1815, 0.3313], ["Si", 0.9125, 0.6059, 0.4668], ["O", 0.367, 0.9556, 0.5343], ["Ho", 0.547, 0.6627, 0.8345], ["O", 0.4942, 0.4467, 0.8678], ["Ho", 0.7733, 0.758, 0.4471], ["O", 0.7985, 0.203, 0.4512], ["O", 0.2916, 0.1072, 0.84], ["O", 0.7819, 0.7768, 0.2579], ["O", 0.3743, 0.5036, 0.7962], ["O", 0.0523, 0.5178, 0.3784], ["Si", 0.301, 0.4977, 0.7429], ["O", 0.9494, 0.9953, 0.755], ["O", 0.1999, 0.8727, 0.621], ["Ho", 0.2577, 0.212, 0.3676], ["O", 0.4821, 0.1597, 0.9003], ["O", 0.2133, 0.1434, 0.7524], ["O", 0.959, 0.4828, 0.2837], ["O", 0.9287, 0.4109, 0.6782], ["O", 0.3581, 0.5824, 0.5499], ["O", 0.1268, 0.9027, 0.7536], ["O", 0.9355, 0.8264, 0.8603], ["Si", 0.5695, 0.6595, 0.6967], ["Si", 0.2795, 0.7065, 0.3357], ["Ho", 0.0565, 0.0079, 0.8207], ["O", 0.0146, 0.0526, 0.3555], ["Si", 0.3261, 0.5084, 0.3002], ["O", 0.4577, 0.4005, 0.3736], ["O", 0.3549, 0.931, 0.8601], ["Ho", 0.7277, 0.2533, 0.81], ["Ho", 0.5067, 0.0084, 0.7319], ["O", 0.6803, 0.3763, 0.8577], ["Ho", 0.9297, 0.34, 0.5133], ["O", 0.3624, 0.4896, 0.2408], ["Si", 0.3283, 0.6853, 0.5286], ["O", 0.7332, 0.7057, 0.694], ["Ho", 0.9842, 0.6335, 0.3411], ["Si", 0.8131, 0.6524, 0.6652], ["O", 0.2775, 0.6615, 0.3969], ["O", 0.7023, 0.9012, 0.4322], ["Si", 0.8002, 0.7311, 0.3151], ["O", 0.7668, 0.5033, 0.6834], ["O", 0.1945, 0.5329, 0.7564], ["O", 0.8008, 0.6558, 0.6023], ["O", 0.4236, 0.8245, 0.3324], ["O", 0.7773, 0.5886, 0.3157], ["Si", 0.5628, 0.8893, 0.6419], ["O", 0.8771, 0.4729, 0.4886], ["Si", 0.4074, 0.0797, 0.8484], ["O", 0.5395, 0.6157, 0.4356], ["H", 0.6979, 0.7571, 0.2488], ["H", 0.4325, 0.5632, 0.2258], ["H", 0.8792, 0.4428, 0.2659], ["H", 0.426, 0.2053, 0.289], ["H", 0.5041, 0.8335, 0.8721], ["H", 0.7109, 0.1046, 0.9119], ["H", 0.5548, 0.2419, 0.8929], ["H", 0.8336, 0.5087, 0.8715]]}, "structure_after_r2scan": {"lattice_angstrom": [[12.271, 0.0, 0.0], [-6.135, 10.627, 0.0], [0.0, 0.0, 25.629]], "sites_fractional": [["Mo", 0.2663, 0.7017, 0.0677], ["Te", 0.9303, 0.3658, 0.9991], ["Te", 0.9339, 0.3684, 0.1405], ["Mo", 0.4314, 0.0325, 0.0696], ["Te", 0.0969, 0.6997, 0.9983], ["Te", 0.0994, 0.7003, 0.1387], ["Mo", 0.2663, 0.1992, 0.0695], ["Te", 0.9322, 0.8673, 0.9986], ["Te", 0.9334, 0.8667, 0.14], ["Mo", 0.4284, 0.5293, 0.0689], ["Te", 0.0983, 0.199, 0.9995], ["Te", 0.0989, 0.2008, 0.1391], ["Mo", 0.5967, 0.8674, 0.0695], ["Te", 0.2644, 0.5326, 0.9978], ["Te", 0.2632, 0.5352, 0.1379], ["Mo", 0.5994, 0.3689, 0.07], ["Te", 0.2651, 0.0326, 0.9991], ["Te", 0.2647, 0.0323, 0.1398], ["Mo", 0.7673, 0.7009, 0.0693], ["Te", 0.4316, 0.3642, 0.9988], ["Te", 0.4315, 0.3652, 0.1398], ["Mo", 0.9311, 0.0314, 0.0699], ["Te", 0.5971, 0.6988, 0.9996], ["Te", 0.5964, 0.698, 0.1381], ["Mo", 0.7689, 0.2006, 0.0716], ["Te", 0.4332, 0.8694, 0.9979], ["Te", 0.43, 0.8658, 0.1397], ["Mo", 0.9309, 0.5325, 0.0694], ["Te", 0.6037, 0.2016, 0.0022], ["Te", 0.5987, 0.2006, 0.1403], ["Mo", 0.0979, 0.8669, 0.0691], ["Te", 0.765, 0.5337, 0.999], ["Te", 0.7661, 0.5346, 0.1401], ["Mo", 0.0976, 0.3678, 0.0688], ["Te", 0.7655, 0.0336, 0.0005], ["Te", 0.7649, 0.0309, 0.1409], ["O", 0.8411, 0.4345, 0.7695], ["Si", 0.1344, 0.349, 0.4485], ["O", 0.0748, 0.6699, 0.7369], ["O", 0.4299, 0.2217, 0.5384], ["O", 0.944, 0.7398, 0.6795], ["O", 0.679, 0.0227, 0.7834], ["O", 0.7965, 0.5881, 0.4192], ["O", 0.0105, 0.2743, 0.6383], ["O", 0.1155, 0.012, 0.6691], ["Si", 0.799, 0.4048, 0.7093], ["O", 0.329, 0.0264, 0.7146], ["O", 0.2635, 0.7334, 0.5769], ["O", 0.9765, 0.8752, 0.585], ["Si", 0.1998, 0.0214, 0.7218], ["O", 0.0107, 0.1063, 0.5735], ["Si", 0.2217, 0.8362, 0.5625], ["Si", 0.4383, 0.4635, 0.4326], ["O", 0.3667, 0.1565, 0.3201], ["Ho", 0.3073, 0.3007, 0.8101], ["Si", 0.011, 0.9301, 0.3703], ["Ho", 0.7477, 0.925, 0.7215], ["O", 0.3489, 0.8175, 0.7704], ["O", 0.6338, 0.9964, 0.6821], ["Ho", 0.0502, 0.1689, 0.7103], ["O", 0.2139, 0.3615, 0.3219], ["Ho", 0.0248, 0.3657, 0.3275], ["Ho", 0.8531, 0.0801, 0.4009], ["Ho", 0.3982, 0.9939, 0.3458], ["Si", 0.7196, 0.0029, 0.8418], ["O", 0.3539, 0.936, 0.4315], ["O", 0.6776, 0.097, 0.8735], ["O", 0.2835, 0.4, 0.4387], ["O", 0.5904, 0.2579, 0.4601], ["O", 0.8916, 0.587, 0.8642], ["Si", 0.8519, 0.7616, 0.5582], ["Ho", 0.5262, 0.7522, 0.3837], ["O", 0.1958, 0.6533, 0.4877], ["O", 0.1182, 0.8195, 0.521], ["O", 0.5963, 0.1018, 0.3888], ["O", 0.1712, 0.6852, 0.8456], ["Si", 0.418, 0.9241, 0.4848], ["O", 0.0813, 0.2791, 0.5045], ["Si", 0.0043, 0.749, 0.737], ["O", 0.8687, 0.6893, 0.5065], ["Si", 0.6375, 0.158, 0.4479], ["O", 0.2154, 0.0706, 0.5769], ["Ho", 0.6485, 0.4504, 0.3691], ["O", 0.4093, 0.7549, 0.8606], ["O", 0.9843, 0.4403, 0.5802], ["O", 0.7004, 0.3246, 0.3436], ["O", 0.6562, 0.8607, 0.8605], ["Si", 0.9169, 0.1374, 0.6081], ["Ho", 0.5331, 0.3558, 0.6947], ["O", 0.177, 0.7567, 0.3253], ["O", 0.5668, 0.0967, 0.2955], ["O", 0.3507, 0.1707, 0.4377], ["O", 0.0516, 0.2615, 0.4005], ["O", 0.1633, 0.5121, 0.6504], ["Si", 0.1255, 0.5902, 0.4313], ["Si", 0.4603, 0.2585, 0.4784], ["O", 0.9465, 0.8084, 0.3284], ["O", 0.413, 0.2263, 0.6404], ["O", 0.4076, 0.852, 0.6648], ["O", 0.2335, 0.5753, 0.2984], ["O", 0.8752, 0.0808, 0.8467], ["O", 0.1641, 0.997, 0.3741], ["O", 0.7106, 0.7458, 0.36], ["Ho", 0.2441, 0.6928, 0.698], ["O", 0.9367, 0.3281, 0.8435], ["O", 0.876, 0.0437, 0.6572], ["O", 0.4972, 0.4062, 0.4743], ["O", 0.5049, 0.5162, 0.6713], ["O", 0.0321, 0.6613, 0.4324], ["Si", 0.032, 0.1259, 0.5109], ["Si", 0.9703, 0.2248, 0.8202], ["O", 0.8177, 0.1931, 0.3363], ["O", 0.4996, 0.1219, 0.802], ["O", 0.2939, 0.3152, 0.587], ["O", 0.2402, 0.3579, 0.7224], ["O", 0.6906, 0.5992, 0.8355], ["Si", 0.5871, 0.4406, 0.8349], ["Ho", 0.03, 0.5258, 0.8069], ["Ho", 0.1815, 0.9649, 0.4625], ["O", 0.4386, 0.5931, 0.3347], ["O", 0.1302, 0.1021, 0.4808], ["O", 0.5813, 0.7204, 0.7575], ["O", 0.8235, 0.1477, 0.5667], ["O", 0.5732, 0.9085, 0.5818], ["O", 0.3781, 0.6047, 0.7036], ["O", 0.4281, 0.797, 0.4938], ["O", 0.6636, 0.2749, 0.7152], ["Si", 0.8487, 0.6821, 0.836], ["O", 0.0869, 0.4484, 0.4577], ["Si", 0.3083, 0.7945, 0.8321], ["O", 0.7659, 0.8138, 0.5317], ["O", 0.5758, 0.7707, 0.6574], ["O", 0.8974, 0.0577, 0.4815], ["Ho", 0.7028, 0.9613, 0.52], ["O", 0.1046, 0.2268, 0.8302], ["Si", 0.018, 0.4147, 0.6363], ["Si", 0.3381, 0.2122, 0.5873], ["O", 0.9485, 0.2277, 0.7582], ["Si", 0.1146, 0.9537, 0.6117], ["O", 0.9625, 0.8673, 0.4275], ["Ho", 0.3235, 0.4808, 0.6225], ["O", 0.5191, 0.3831, 0.7778], ["O", 0.8846, 0.6856, 0.775], ["O", 0.567, 0.0356, 0.4866], ["Si", 0.6792, 0.1852, 0.334], ["Si", 0.8959, 0.5994, 0.4658], ["O", 0.3499, 0.9511, 0.5334], ["Ho", 0.5294, 0.659, 0.836], ["O", 0.4722, 0.4374, 0.8665], ["Ho", 0.7613, 0.7544, 0.4469], ["O", 0.7823, 0.1991, 0.4538], ["O", 0.2807, 0.1124, 0.8398], ["O", 0.7792, 0.7867, 0.2585], ["O", 0.3565, 0.507, 0.8003], ["O", 0.0368, 0.5083, 0.3763], ["Si", 0.2832, 0.4956, 0.7466], ["O", 0.9311, 0.993, 0.7556], ["O", 0.1791, 0.8651, 0.6191], ["Ho", 0.2584, 0.2151, 0.3698], ["O", 0.4669, 0.1485, 0.9019], ["O", 0.1946, 0.1342, 0.7521], ["O", 0.9544, 0.4771, 0.2829], ["O", 0.9128, 0.4104, 0.6766], ["O", 0.3401, 0.577, 0.5497], ["O", 0.0987, 0.8943, 0.7565], ["O", 0.9148, 0.8223, 0.8567], ["Si", 0.5531, 0.6568, 0.6982], ["Si", 0.2688, 0.7001, 0.3355], ["Ho", 0.038, 0.0052, 0.8207], ["O", 0.9704, 0.0312, 0.3551], ["Si", 0.3184, 0.5012, 0.3013], ["O", 0.4484, 0.3965, 0.3785], ["O", 0.3358, 0.9277, 0.8577], ["Ho", 0.7085, 0.2506, 0.8085], ["Ho", 0.4852, 0.9987, 0.7328], ["O", 0.6607, 0.3702, 0.8553], ["Ho", 0.9174, 0.336, 0.5133], ["O", 0.361, 0.4783, 0.2438], ["Si", 0.3073, 0.6777, 0.5276], ["O", 0.7164, 0.7033, 0.6945], ["Ho", 0.9747, 0.6267, 0.3377], ["Si", 0.7963, 0.6508, 0.6651], ["O", 0.2604, 0.6533, 0.3967], ["O", 0.6892, 0.8954, 0.4323], ["Si", 0.7918, 0.7304, 0.3139], ["O", 0.7506, 0.5015, 0.6828], ["O", 0.1743, 0.5289, 0.7573], ["O", 0.7819, 0.6529, 0.6023], ["O", 0.4138, 0.8182, 0.334], ["O", 0.7695, 0.5877, 0.3112], ["Si", 0.5439, 0.8838, 0.6419], ["O", 0.8654, 0.4685, 0.4886], ["Si", 0.3916, 0.078, 0.8482], ["O", 0.528, 0.6133, 0.4375], ["H", 0.7036, 0.7436, 0.2378], ["H", 0.4362, 0.5488, 0.2298], ["H", 0.9022, 0.4535, 0.2523], ["H", 0.4233, 0.203, 0.2921], ["H", 0.4857, 0.8278, 0.8734], ["H", 0.6938, 0.1114, 0.9105], ["H", 0.5353, 0.2335, 0.8957], ["H", 0.8161, 0.5055, 0.8714]]}, "definitions": "The barrier for holes is the channel's valence edge less the insulator's, and that for electrons is the insulator's conduction edge less the channel's. By our own rule, the glass's valence edge passes over one filled level for every 20 anions, which in oxides usually puts it 0.2 to 0.7 eV under the highest, and with nitrogen can put it further. Its conduction edge passes over up to as many empty levels that are spread over fewer than ten atoms.", "run_times": ["r²SCAN and HSE06 on the channel in our DFT code, 2 runs (3 to 12 atoms): 17 to 235 s each on 16 vCPUs (AMD EPYC, Intel Xeon).", "melt, quench and vibrations of the glass with PET-MAD, 6 runs (112 atoms): 2,403 to 2,603 s each on 4 vCPUs (AMD EPYC).", "r²SCAN relaxation of the glass in our DFT code, 6 runs (112 atoms): 119 to 552 s each on 16 vCPUs (AMD EPYC, Intel Xeon).", "levels of the glass in our DFT code, once with HSE06 and twice with dielectric-dependent PBE0, 6 runs (112 atoms): 223 to 451 s each on 16 vCPUs (AMD EPYC, Intel Xeon).", "melt and quench of the film with PET-MAD, 16 runs (166 atoms): 2,408 to 3,387 s each on 4 vCPUs (AMD EPYC).", "relaxation of the sheet on the film with PET-MAD and D3, 16 runs (202 atoms): 438 to 1,472 s each on 4 vCPUs (AMD EPYC).", "r²SCAN+rVV10 relaxation of the stack in our DFT code, 16 runs (202 atoms): 120 to 511 s each on 16 vCPUs (AMD EPYC, Intel Xeon)."]}